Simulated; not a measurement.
{"formula": "CsTbS2", "space_group": "R-3m", "property": "dielectric response", "method": {"name": "r²SCAN perturbation theory for the field, and r²SCAN+rVV10 finite displacements for the vibrations, at 0 K", "program": "our DFT code", "known_error": "In our tests against measurements, in r²SCAN, electronic permittivities of main-group and closed-shell compounds were typically 4% too high (65 crystals), and static ones under 20 were 4% off (85, mostly measured at room temperature), but no tested crystal had 4f in the core without being an oxide."}, "notes": ["The indices and the reflectance, at normal incidence, hold well below the gap and above the vibrations, and the polarisability is by Clausius and Mossotti's relation. A single permittivity is a mean over directions, and the single index and the reflectance follow from the mean electronic permittivity. The principal indices are listed lowest first, and the birefringence is their spread.", "Tensors have x along a and y in the plane of a and b, and a Born tensor is that of the atom at its site's listed position, with a row for each direction of the field.", "The listed frequencies are harmonic, at Γ and transverse, with each degenerate set given once. Stability away from Γ wasn't calculated.", "The remaining notes are on the crystal's structure and ground state.", "Tb is calculated as trivalent, with its 4f electrons held in the core, so their moment and levels are left out. Its PAW file is pslibrary's, regenerated with an added f projector that was set by agreement with VASP.", "The gap in r²SCAN+rVV10 is usually too narrow, but the 4f levels that are left out, above all Pr's and Tb's, can really lie inside a wide gap, and make the real one narrower still."], "structure": {"cell": {"a": 4.073, "c": 24.077}, "sites": [["Cs", "3a", 0, 0, 0], ["Tb", "3b", 0, 0, 0.5], ["S", "6c", 0, 0, 0.2279]], "relaxed_in": "r²SCAN+rVV10", "starting_structure": "a calculated one from the Materials Project"}, "values": {"static_permittivity": 11.8, "electronic_permittivity": 4.68, "ionic_permittivity": 7.1, "refractive_index": 2.16, "principal_refractive_indices": [2.065, 2.209, 2.209], "birefringence": 0.144, "reflectance_below_the_gap": 0.135, "electronic_polarisability_Å3_per_formula_unit": 15.2, "static_permittivity_tensor": [[13.3, 0, 0], [0, 13.3, 0], [0, 0, 8.73]], "electronic_permittivity_tensor": [[4.88, 0, 0], [0, 4.88, 0], [0, 0, 4.27]], "born_charges_e": [{"site": "Cs", "mean": 1.44, "tensor": [[1.09, 0, 0], [0, 1.09, 0], [0, 0, 2.14]]}, {"site": "Tb", "mean": 3.56, "tensor": [[4.31, 0, 0], [0, 4.31, 0], [0, 0, 2.08]]}, {"site": "S", "mean": -2.5, "tensor": [[-2.7, 0, 0], [0, -2.7, 0], [0, 0, -2.11]]}], "infrared_active_frequencies_cm-1": [59, 107, 172, 235], "permittivity_that_each_adds": [0.05, 0.77, 5.57, 0.71], "other_optical_frequencies_cm-1": [214, 278], "highest_polar_longitudinal_frequency_cm-1": 292}, "ground_state": {"method": "r²SCAN+rVV10", "program": "our DFT code", "energy_above_hull_meV_per_atom": 0, "magnetic_order_without_4f_moments": "none"}, "notes_on_the_results": {"notes": ["Of the 7.10 that the ions add to the mean permittivity, 5.57 comes from the vibration at 172 cm⁻¹ (kinetic energy 77% S and 22% Tb), 0.77 from that at 107 cm⁻¹ (63% Cs, 25% Tb and 12% S) and 0.71 from that at 235 cm⁻¹ (70% S and 30% Tb). The polar vibrations' mean frequency, weighted by what each adds and taken over inverse squares, is 162 cm⁻¹. That leaves out those under 107 cm⁻¹, which together add only 0.05.", "The lowest optical vibration's kinetic energy is 62% Cs and 34% Tb, and the highest one's 100% S.", "The structure's symmetry forbids piezoelectricity."]}, "run_times": {"this_property": ["Our DFT code, r²SCAN+rVV10 finite-difference Γ-point phonons with their ground state (4 atoms, 196 k-points): 51 s on 16 vCPUs (AMD EPYC).", "Our DFT code, r²SCAN DFPT permittivity and Born charges with their ground state (4 atoms, 196 k-points, 256-point k-mesh for the field's response in a reduced basis, 672-point k-mesh for the sum of the electric susceptibility): 2.7 min on 4 vCPUs (Intel Xeon).", "Together these used 24 vCPU-minutes."]}}